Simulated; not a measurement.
{"formula": "Y3MgZn8", "space_group": "R3m", "property": "optical response and colour of a metal", "method": {"name": "r²SCAN", "program": "dft", "known_error": "In our tests on 21 metals, its reflectance near 633 nm missed the measured one by 4 percentage points in the median, but by 19 to 28 in copper, TiN and AuAl₂, and in an earlier test by 38 in VN."}, "notes": ["The spectrum is that of independent particles, without local fields or spin–orbit coupling. The free electrons' damping isn't calculated, but taken as 0.1 eV. The transitions between bands are smeared by 0.1 eV, and their lifetimes, which would smooth peaks and dips, are left out.", "A reflectance is a flat surface's at normal incidence, and the colour is that of its mirror reflection in daylight. They and ε are means over polarisations. The film is free-standing and has that mean ε, and the sunlight is AM1.5G. The sphere is far smaller than the wavelength, and a value for a range is a mean over photon energy.", "The lowest plasmon is taken as the first energy at which ε₁ rises through zero with an ε₂ under 2, or under 5 if that zero is sharp. The strongest peak of energy loss can lie far higher. Over 8 eV ε₁ often grazes zero, so the plasmon can be many eV wide, and another zero could have counted. Its energy hasn't been tested against measurement."], "structure": {"cell": {"a": 5.363, "c": 26.388}, "sites": [["Y", "3a", 0, 0, 0], ["Y", "3a", 0, 0, 0.1258], ["Y", "3a", 0, 0, 0.5062], ["Mg", "3a", 0, 0, 0.6293], ["Zn", "3a", 0, 0, 0.3154], ["Zn", "3a", 0, 0, 0.8149], ["Zn", "9b", 0.1658, 0.8342, 0.3978], ["Zn", "9b", 0.1656, 0.8344, 0.8985]], "relaxed_in": "r²SCAN", "starting_structure": "a calculated one from the Alexandria database"}, "values": {"unscreened_plasma_energy_of_free_electrons_eV": 3.43, "least_unscreened_plasma_energy_over_polarisations_eV": 2.7, "polarisation_of_plasmon_and_onset": "across c", "lowest_plasmon_eV": 13.09, "interband_onset_eV": null, "reflectance_percent": {"450 nm": 60, "550 nm": 67, "633 nm": 70, "650 nm": 69}, "permittivity_at_633_nm": {"ε1": -15, "ε2": 22}, "interband_ε2": {"0.5 eV": 133, "0.75 eV": 72, "1 eV": 46, "1.25 eV": 36, "1.5 eV": 30, "2 eV": 20, "3 eV": 8.6, "5 eV": 7.8}, "plasmonic_quality_−ε1/ε2_at_633_nm": 0.66, "colour_CIELAB": {"L*": 86, "a*": 0, "b*": 6, "C*": 6}, "sunlight_absorbed_by_an_opaque_piece_percent": 31, "daylight_through_a_10_nm_film_percent": 24, "width_of_hyperbolic_range_eV": 0.0, "absorption_of_a_small_sphere_in_water_um2_per_um3": {"400 to 700 nm": 19, "700 to 1350 nm": 3.9}, "mean_interband_ε2_from_800_to_2500_nm": 56}, "ground_state": {"method": "r²SCAN", "program": "dft", "energy_above_hull_meV_per_atom": 57, "magnetic_order": "none"}, "notes_on_the_results": {"notes": ["The free electrons' plasma energy is 3.43 eV (3.7 across c and 2.7 along c). The plasmon is given for light polarised across c, where the crystal conducts best. With the transitions between bands, the lowest plasmon lies at 13.09 eV, where that polarisation's ε₁ rises through zero and ε₂, with the free electrons' part, is 0.45.", "For light polarised across c, the ε₂ of the transitions between bands is already over 1 at 0.3 eV, the lowest energy that is looked at, so no onset is given. A clear window, in which it stays under 1 just above the plasmon, is looked for only where the plasmon lies under 5 eV.", "The absorption of a small sphere of it in water has no strong, clear peak between 0.5 and 5 eV, but rises to 69 μm² per μm³ by 5 eV. The sphere's plasmon needs ε₁ near −3.5 and a small ε₂."]}, "run_times": {"this_property": ["r²SCAN single point with independent-particle optics (12 atoms, 256 k-points, 153 bands, k·p interpolation between the k-points): 1.7 min on 4 vCPUs (AMD EPYC)."]}}